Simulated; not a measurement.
{"material": "amorphous Sn₇₅Al₁₇Ga₈ oxide", "family": "amorphous oxide semiconductors", "design": {"base": "Sn", "second": "Al", "second_percent": 17, "third": "Ga", "third_percent": 8, "fourth": null, "fourth_percent": 0}, "nominal_atomic_percent": {"Al": 5.91, "Ga": 2.78, "O": 65.22, "Sn": 26.09}, "method": "One cell of this glass, which learned potentials quenched from the melt and DFT then relaxed. One cell's values scatter about the glass's. Springs kept the hot anions from pairing. So fast a quench leaves more disorder than a real glass has, and the composition may really crystallise or unmix. VASP then calculated the cells in r²SCAN+rVV10 at one k-point, without spin. A cell counts as relaxed if no force is over 0.15 eV/Å. A learned potential proposes how the ions follow a strain or a field, and directions in which it slides are pinned. That can leave one cell's modulus a fifth too high. The moduli are Voigt's averages, an upper bound. Neighbours are counted within 1.32 times the cation's usual distance to its three nearest anions, and their means are over the cations. The mean bond length averages each kind of bond's median. The formation energy is from the elements' crystals and molecules, whose runs had their own cutoff and k-meshes, with no correction. The electrons' responses are plain r²SCAN's. ε∞ is from our DFT code, by perturbation theory on a 3×3×3 mesh, with the cells as VASP had relaxed them. The ions' part of κ is VASP's, with Born charges from a finite field at one k-point. The spectrum is VASP's, of independent electrons on a 3×3×3 mesh, with the empty bands raised by HSE06's shift. Tauc's line is fitted where α is 30,000 to 200,000 per cm, and no gap is given where it ends well below the cells' lowest transitions. The index is at 633 nm, from our DFT code's ε∞, with that spectrum's dispersion.", "check_against_measurements": {"summary": "Against measurements on dense films and bulk glasses of oxides and oxynitrides, this method's mean error, and its root-mean-square error in a change, were: density 1% low and 5% (45 cases); Young's modulus 18% low and 21% (29 cases); index 1% high and 3% (34 cases); dielectric constant κ 3% low and 37% (76 cases); Tauc gap 13% low and 23% (31 cases, and 1 with no value). Over amorphous materials of all sorts, they were 1% high and 2% for 50 bond lengths, and 1% high and 13% for 53 coordination numbers. No formation energy or thermal conductivity was compared. Those cases had ε∞ from VASP's finite field at one k-point, so the index and κ with our DFT code's ε∞ haven't been compared with measurements.", "properties": {"density": {"bar": "met", "least_change_taken_as_resolved": "12%"}, "Young's modulus": {"bar": "missed, with an error in a change of 21% (23% among films), against a bar of 11% and 64% for predicting no change", "least_change_taken_as_resolved": "26%"}, "refractive index": {"bar": "missed, with an error in a change of 4.1% among films, against a bar of 3.5% and 19% for predicting no change", "least_change_taken_as_resolved": "7%"}, "dielectric constant κ": {"bar": "missed, with an error in a change of 37% (45% among films), against a bar of 15% and 90% for predicting no change", "least_change_taken_as_resolved": "57%"}, "mean bond length": {"bar": "missed, with an error in a change of 2.7% among films, against a bar of 2% and 22% for predicting no change", "least_change_taken_as_resolved": "4%"}, "mean coordination number": {"bar": "missed, with an error in a change of 13% (15% among films), against a bar of 10% and 69% for predicting no change", "least_change_taken_as_resolved": "17%"}}}, "atoms_in_the_cell": {"Al": 6, "Ga": 4, "O": 67, "Sn": 26}, "density_g_per_cm3": 6.201, "youngs_modulus_gpa": 142.916, "mean_coordination": 5.694, "mean_bond_length_angstrom": 2.02, "formation_energy_ev_per_atom": -1.976, "static_dielectric_constant": 14.694, "refractive_index": 2.095, "bulk_modulus_gpa": 113.289, "shear_modulus_gpa": 55.405, "electronic_dielectric_constant": 4.184, "hse06_gap_between_levels_at_gamma_ev": 2.264, "failures": [], "structure_from_the_learned_potential": {"cubic_cell_side_angstrom": 10.77, "positions_angstrom": {"Al": [[7.934, 8.85, 0.905], [9.13, 9.382, 6.538], [0.039, 2.248, 2.225], [1.956, 9.0, 0.011], [4.517, 2.153, 7.51], [4.772, 5.125, 9.248]], "Ga": [[1.086, 4.579, 3.236], [5.215, 8.865, 0.059], [2.899, 7.087, 7.977], [7.126, 6.255, 9.988]], "O": [[6.192, 1.399, 8.108], [10.67, 1.385, 9.129], [3.287, 1.566, 8.677], [0.331, 5.125, 1.428], [0.142, 5.987, 9.663], [6.764, 7.817, 0.032], [3.882, 8.357, 7.029], [3.126, 5.664, 9.175], [1.678, 2.998, 2.372], [8.452, 2.742, 5.987], [6.605, 2.872, 1.004], [9.206, 7.558, 0.567], [8.335, 6.586, 8.544], [0.233, 9.111, 10.225], [5.664, 5.246, 10.763], [8.952, 5.771, 3.067], [8.949, 10.397, 1.302], [3.222, 4.831, 1.19], [7.491, 3.585, 3.685], [7.578, 5.643, 5.524], [0.122, 8.757, 2.818], [2.245, 10.572, 9.944], [10.357, 8.301, 7.383], [4.086, 9.28, 3.97], [0.755, 6.405, 3.644], [10.345, 3.48, 3.606], [3.196, 3.477, 6.928], [10.599, 3.827, 8.049], [6.295, 9.833, 1.274], [8.752, 0.212, 7.496], [5.381, 1.343, 3.123], [0.426, 2.279, 6.165], [6.537, 0.107, 5.301], [1.571, 10.43, 6.82], [8.118, 8.615, 2.786], [1.676, 6.245, 6.894], [2.565, 8.376, 9.183], [0.204, 0.829, 3.368], [4.189, 0.468, 6.702], [10.419, 5.268, 5.862], [8.521, 9.452, 9.728], [3.618, 6.824, 3.33], [8.109, 0.988, 3.238], [9.124, 7.886, 5.224], [4.528, 5.9, 6.046], [9.448, 3.011, 1.141], [4.504, 4.01, 3.293], [5.37, 2.703, 5.789], [5.159, 9.757, 9.212], [2.54, 9.729, 1.545], [5.193, 3.538, 8.711], [1.933, 8.287, 4.939], [0.538, 1.176, 0.809], [7.377, 0.864, 10.361], [8.463, 3.113, 8.99], [9.984, 10.324, 5.266], [1.294, 3.604, 10.237], [6.534, 5.955, 2.502], [5.812, 6.323, 8.45], [4.112, 7.632, 0.729], [6.176, 7.8, 5.201], [2.932, 1.255, 4.251], [7.491, 8.877, 7.237], [3.777, 1.844, 0.7], [1.527, 7.39, 0.983], [8.338, 5.066, 0.042], [2.104, 4.335, 4.797]], "Sn": [[10.025, 4.027, 10.065], [7.019, 10.385, 8.566], [9.504, 10.155, 3.298], [9.862, 7.721, 9.299], [1.824, 5.545, 0.026], [3.126, 10.221, 8.133], [7.585, 7.089, 3.948], [3.574, 2.405, 2.536], [4.688, 5.994, 1.738], [1.273, 4.171, 6.688], [1.091, 0.655, 5.209], [4.094, 7.65, 5.17], [6.969, 6.945, 6.969], [10.028, 0.065, 10.43], [9.031, 4.336, 4.837], [7.885, 4.303, 1.839], [2.134, 1.741, 10.323], [9.635, 2.051, 7.538], [7.023, 1.929, 4.783], [6.671, 2.613, 9.682], [4.086, 4.185, 5.231], [10.429, 6.947, 1.988], [6.862, 0.904, 1.631], [4.612, 0.194, 4.791], [0.316, 7.207, 5.626], [2.281, 8.389, 2.898]]}}, "structure_relaxed_by_dft": {"cubic_cell_side_angstrom": 10.719, "positions_angstrom": {"Al": [[7.803, 8.791, 0.895], [9.074, 9.318, 6.502], [0.031, 2.213, 2.226], [1.783, 9.057, 0.003], [4.527, 2.18, 7.47], [4.681, 5.058, 9.208]], "Ga": [[1.283, 4.575, 3.036], [5.022, 8.828, 0.176], [2.841, 7.081, 8.003], [6.973, 6.242, 9.992]], "O": [[6.152, 1.372, 8.156], [10.707, 1.345, 9.034], [3.252, 1.617, 8.596], [0.141, 5.119, 1.261], [0.094, 6.001, 9.5], [6.552, 7.727, 0.177], [3.88, 8.334, 7.063], [3.037, 5.585, 9.151], [1.704, 2.871, 2.311], [8.515, 2.734, 5.949], [6.545, 2.829, 0.991], [9.061, 7.473, 0.544], [8.19, 6.528, 8.525], [0.098, 9.17, 10.115], [5.406, 5.19, 0.082], [8.922, 5.765, 3.064], [8.853, 10.316, 1.329], [2.824, 5.045, 1.537], [7.485, 3.57, 3.696], [7.61, 5.632, 5.52], [0.096, 8.707, 2.799], [2.242, 10.545, 9.87], [10.285, 8.224, 7.329], [4.17, 9.18, 3.913], [0.853, 6.376, 3.517], [10.391, 3.519, 3.535], [3.275, 3.522, 6.876], [10.66, 3.805, 7.964], [6.232, 9.894, 1.166], [8.732, 0.185, 7.519], [5.408, 1.279, 3.1], [0.535, 2.233, 6.08], [6.604, 0.083, 5.328], [1.613, 10.328, 6.8], [7.972, 8.588, 2.768], [1.805, 6.256, 6.733], [2.582, 8.299, 9.284], [0.222, 0.784, 3.346], [4.239, 0.47, 6.664], [10.449, 5.289, 5.799], [8.314, 9.325, 9.722], [3.624, 6.642, 3.526], [8.14, 1.006, 3.261], [9.131, 7.903, 5.105], [4.701, 5.863, 6.058], [9.35, 2.964, 1.14], [4.526, 3.929, 3.18], [5.414, 2.702, 5.752], [5.082, 9.699, 9.223], [2.472, 9.735, 1.526], [5.28, 3.556, 8.623], [1.947, 8.347, 4.834], [0.449, 1.156, 0.775], [7.654, 0.941, 10.282], [8.504, 3.123, 8.848], [9.938, 10.312, 5.284], [1.261, 3.622, 10.21], [6.507, 5.871, 2.532], [5.664, 6.352, 8.505], [4.058, 7.644, 1.186], [6.143, 7.794, 5.193], [2.977, 1.165, 4.22], [7.439, 8.785, 7.196], [3.747, 1.937, 0.6], [1.418, 7.424, 0.911], [8.121, 4.935, 10.69], [2.194, 4.284, 4.696]], "Sn": [[9.965, 4.076, 9.988], [6.948, 10.287, 8.503], [9.457, 10.064, 3.315], [9.716, 7.707, 9.23], [1.726, 5.587, 10.714], [3.166, 10.209, 8.111], [7.533, 7.055, 3.945], [3.582, 2.236, 2.505], [4.617, 5.809, 1.892], [1.345, 4.153, 6.578], [1.144, 0.565, 5.153], [4.063, 7.624, 5.217], [6.817, 6.845, 6.948], [9.787, 0.171, 10.344], [9.075, 4.337, 4.781], [7.857, 4.274, 1.849], [2.043, 1.751, 10.228], [9.704, 2.02, 7.453], [7.068, 1.914, 4.798], [6.751, 2.646, 9.631], [4.162, 4.199, 5.156], [10.331, 6.943, 1.973], [6.965, 0.917, 1.618], [4.685, 0.138, 4.759], [0.367, 7.217, 5.515], [2.43, 8.24, 2.764]]}}, "run_times": ["r²SCAN response to a field in our DFT code, 4 runs (98 to 103 atoms): 25 to 31 s each on one H100."]}